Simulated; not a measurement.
{"formula": "In2O3", "space_group": "Ia-3", "property": "a dopant's or impurity's charge states, levels and formation energy", "of": {"defect": "Na on In's site", "site": ["In", "24d", 0.2839, 0, 0.25]}, "series": ["Guests on In's site in In2O3 (Ia-3)", "Na on In's site in different crystals"], "results": {"r²SCAN": {"method": {"name": "r²SCAN supercell at one k-point, searched from several starting structures in PBEsol, corrected for its size, and set against HSE06's band edges, with the energies of the states that are stable or nearly so from a larger supercell of 160 atoms", "program": "VASP 6.6.1 for the supercells and the alignment of the band edges, and our DFT code for the host's permittivities, gap in HSE06 and competing phases, with our own scripts for the search, the relaxations and the size correction", "known_error": "As it's run here, against 16 measured levels of s and p elements on a site (12 in Si or Ge), this method was 0.09 eV off on average, or 7% of the gap (34% at worst), where guessing mid-gap is 31% off. That passed our mark. It gave no value for 2 more. The tests of the method as it's run here weren't blind: the calculation, and our rules for which values count, were refined after results on those cases had been seen, though nothing was fitted to them. Localised holes have come out as much as 0.8 eV too deep, which for Zn in Ga₂O₃ was 108% of the measured depth. Formation energies were checked only for 8 interstitial 3d metals in Si, and were 0.43 eV (16%) from measured ones on average, and mostly too low.", "formation_energies": "They are VASP's, all raised by 0.09 eV, which is our DFT code's difference from it on single points at a charge of 0, each with its own elements. That is because VASP's PAW files here are lighter."}, "values": {"host_band_gap_in_HSE06_eV": 2.6, "stable_charges": [0, -1, -2], "further_charges_may_be_stable": true, "transition_levels": [{"charges": "0/-1", "rests_on": "the carrier's orbital in the distorted cell without it, which avoids self-interaction", "above_valence_band_eV": 1.51, "below_conduction_band_eV": 1.09}, {"charges": "-1/-2", "rests_on": "the carrier's orbital in the distorted cell without it, which avoids self-interaction", "above_valence_band_eV": 1.52, "below_conduction_band_eV": 1.08, "kind": "hole localised at the defect"}], "formation_energy_with_fermi_level_at_valence_band_top_eV": {"0": 3.61, "-1": 5.12, "-2": 6.64}, "formation_energy_with_fermi_level_in_mid_gap_eV": 3.61, "growth_for_these_energies": {"favours_the_defect": "most", "chemical_potentials_from_elements_at_0_K_eV": {"Na": -2.34, "In": -2.98}, "in_equilibrium_with": ["O₂ gas at 1000 K and 1 bar", "solid NaInO₂ from the Materials Project"]}, "unpaired_electrons": {"0": 0, "-1": 1, "-2": 0}, "capture_of_a_carrier": {"charge_before": -1, "captures": "electron", "zero_phonon_line_eV": 1.08, "relaxation_energy_eV": 0.96, "mean_phonon_energy_meV": 46, "huang_rhys_factor": 20.8, "classical_barrier_to_nonradiative_capture_eV": 0.0, "emission_peak_if_radiative_eV": null, "emission_width_at_300_K_eV": null}}, "bader_charges": {"method": "Bader's partition of r²SCAN's density in our DFT code, on VASP's structures and spins, in units of e. They are usually much smaller than formal charges.", "by_the_cell's_charge": {"0": {"guest": 0.86, "atom_that_it_replaces": 1.95, "nearest_neighbours": [{"element": "O", "count": 6, "mean_charge": -1.12, "in_the_perfect_crystal": -1.3}]}, "−2": {"guest": 0.87, "atom_that_it_replaces": 1.95, "nearest_neighbours": [{"element": "O", "count": 6, "mean_charge": -1.32, "in_the_perfect_crystal": -1.3}]}}}, "second_code": {"method": "Our DFT code repeated the stable states in r²SCAN as single points on VASP's structures and spins, with its own PAW files and its own energies of the elements. It then searched each for a lower electronic state, with the spin free and the atoms held. The structures, the band edges, any change in a larger supercell and any hydrogen-like estimate are taken from the first calculation, so those aren't checked. For a localised carrier only the closed shell at its structure was repeated, since its energy is taken from that.", "levels_above_valence_band": {"(0/−1)": {"VASP_eV": 1.51, "dft_eV": 1.51, "difference_as_percent_of_the_gap": 0.1}, "(−1/−2)": {"VASP_eV": 1.52, "dft_eV": 1.51, "difference_as_percent_of_the_gap": -0.4}}, "formation_energy_from_the_elements_in_mid_gap": {"VASP_eV": 4.17, "dft_eV": 4.25, "difference_as_percent": 2.0}, "search_by_charge": {"0": "It found no state more than 0.05 eV lower.", "−2": "It found no state more than 0.05 eV lower."}}}, "HSE06": {"method": {"name": "HSE06 supercell at one k-point, with the atoms relaxed from where r²SCAN left them after a search in PBEsol, and also from where the other hybrid did, and corrected for its size, with r²SCAN's changes of energy in a larger supercell of 160 atoms", "program": "Our DFT code, after the semilocal runs in VASP 6.6.1, with our own scripts for the search, the relaxations and the size correction", "known_error": "As it's run here, against 18 measured levels of s and p elements on a site (13 in Si or Ge), this method was 0.08 eV off on average, or 9% of the gap (36% at worst), and mostly too high, where guessing mid-gap is 32% off. That passed our mark. The tests of the method as it's run here weren't blind: the calculation, and our rules for which values count, were refined after results on those cases had been seen, though nothing was fitted to them. It usually binds a localised hole less deeply than the study in r²SCAN does."}, "values": {"host_band_gap_eV": 2.61, "stable_charges": [2, 1, 0, -2], "transition_levels": [{"charges": "+2/+1", "above_valence_band_eV": 0.15, "below_conduction_band_eV": 2.46}, {"charges": "+1/0", "above_valence_band_eV": 1.24, "below_conduction_band_eV": 1.36}, {"charges": "0/-2", "above_valence_band_eV": 1.56, "below_conduction_band_eV": 1.04}], "capture_of_a_carrier": {"charge_before": 1, "captures": "electron", "zero_phonon_line_eV": 1.36, "relaxation_energy_eV": 1.44, "mean_phonon_energy_meV": 98, "huang_rhys_factor": 14.7, "classical_barrier_to_nonradiative_capture_eV": 0.0, "emission_peak_if_radiative_eV": null, "emission_width_at_300_K_eV": null}}}, "DD-RSH-CAM": {"method": {"name": "DD-RSH-CAM supercell at one k-point, with the atoms relaxed from where r²SCAN left them after a search in PBEsol, and corrected for its size, with r²SCAN's changes of energy in a larger supercell of 160 atoms", "program": "Our DFT code, after the semilocal runs in VASP 6.6.1, with our own scripts for the search, the relaxations and the size correction", "known_error": "As it's run here, against 16 measured levels of s and p elements on a site (13 in Si or Ge), this method was 0.10 eV off on average, or 10% of the gap (42% at worst), and mostly too high, where guessing mid-gap is 31% off. That passed our mark. It gave no value for 2 more. The tests of the method as it's run here weren't blind: the calculation, and our rules for which values count, were refined after results on those cases had been seen, though nothing was fitted to them. Localised holes have come out over 1 eV too deep, which for Li in MgO is over 150% of the measured depth."}, "values": {"host_band_gap_eV": 3.68, "stable_charges": null, "transition_levels": [{"charges": "+4/+2", "above_valence_band_eV": null, "below_conduction_band_eV": null}, {"charges": "+2/+1", "above_valence_band_eV": 1.23, "below_conduction_band_eV": 2.45}, {"charges": "+1/0", "above_valence_band_eV": 2.24, "below_conduction_band_eV": 1.43}, {"charges": "0/-2", "above_valence_band_eV": 2.39, "below_conduction_band_eV": 1.29}], "capture_of_a_carrier": {"charge_before": 0, "captures": "hole", "zero_phonon_line_eV": 2.24, "relaxation_energy_eV": 1.71, "mean_phonon_energy_meV": 80, "huang_rhys_factor": 21.3, "classical_barrier_to_nonradiative_capture_eV": 0.04, "emission_peak_if_radiative_eV": null, "emission_width_at_300_K_eV": null}}}}, "agreement": "The functionals r²SCAN and HSE06 agree that this defect can turn negative (an acceptor level), but not on whether it can also turn positive (a donor level): in r²SCAN it is stable at a charge of 0, −1 and −2; in HSE06 at +2, +1, 0 and −2. A level counts here however deep it is, and needn't dope the crystal. In r²SCAN a state at a disputed charge isn't counted, so that difference may not be real. Further charges may be stable in r²SCAN. The defect has no settled list of charges in DD-RSH-CAM. Of the levels that can be compared, (+2/+1) differs most: HSE06 and DD-RSH-CAM put it 6% and 33% of the way up their gaps, and differ by 27% of the gap. Levels that aren't settled in DD-RSH-CAM are left out of this comparison, and may differ more. These results aren't independent: the hybrids start from r²SCAN's structures and spins, or from each other's, and try no other charge, and r²SCAN takes HSE06's band edges.", "formation_energy_from_the_elements_in_mid_gap": {"about": "The guest comes from its element at 0 K, and any atom that it replaces returns to its own, so no compound limits their chemical potentials. The Fermi level is in the middle of HSE06's gap, and each method has its own lowest charge there. The elements have r²SCAN's structures and magnetic orders in each method, but for weak moments and moves worth under 0.05 eV, and any change that r²SCAN found in a larger supercell is added in each. Unless it's noted otherwise, the r²SCAN and rev-vdW-DF2 values are VASP's, shifted by our DFT code's difference from it on single points in r²SCAN. The HSE06 value comes from the same code and supercells as its levels, with no dispersion forces. The rev-vdW-DF2 value comes from single points in VASP on r²SCAN's structures and spins, at each charge within 0.5 eV of the lowest in r²SCAN. HSE06's and rev-vdW-DF2's formation energies haven't been checked against measurements.", "r²SCAN": {"program": "VASP, shifted towards our DFT code", "charge": 0, "energy_eV": 4.25}, "HSE06": {"program": "our DFT code", "charge": 0, "energy_eV": 3.95, "by_charge_with_fermi_level_at_valence_band_top_eV": {"+2": 2.56, "+1": 2.71, "0": 3.95, "−2": 7.08}}, "rev-vdW-DF2": {"program": "VASP, shifted towards our DFT code", "charge": 0, "energy_eV": 3.78}, "agreement": {"on_the_sign": "they agree", "spread_eV": 0.47, "spread_as_percent_of_the_mean_size": 12}}, "explaining_quantities": {"about": "These are for the first supercell, and the charges that came out stable, except those whose energy is only an estimate. Each functional relaxes from the last one's structure, and stops once it's predicted to gain under 8 meV more (16 in r²SCAN, after its first step), so distances may be a few hundredths of an Å off its own minimum, or still the last one's. One k-point can split bonds that should be equal, by as much as 6% for a soft centre in a narrow gap, and so a splitting of that size doesn't show a real distortion. A guest's move off its site may be false too. Orbitals are Kohn–Sham ones at the supercell's one k-point, which misses the band edges, and count from that functional's own valence-band top with no correction for the cell's charge, so they aren't transition levels. The nearest atoms needn't all be bonded.", "host_band_edges_on_r²SCAN's_structure_with_the_mean_potentials_aligned": {"r²SCAN": {"valence_band_top_eV": 0.0, "conduction_band_bottom_eV": 1.66}, "HSE06": {"valence_band_top_eV": -0.75, "conduction_band_bottom_eV": 1.85}}, "host_static_permittivity_in_r²SCAN_principal_values": [10.5, 10.5, 10.5], "r²SCAN": {"moments_and_shares": "within VASP's atomic spheres", "nearest_atoms_of_the_replaced_atom_Å": {"O": [2.14, 2.14, 2.21, 2.21, 2.23, 2.23]}, "by_charge": {"0": {"nearest_atoms_Å": {"O": [2.21, 2.21, 2.23, 2.23, 2.27, 2.27]}, "guest_off_its_site_Å": 0.22, "largest_move_of_a_host_atom_Å": 0.78, "the_cell's_moment_μB": 0, "highest_filled_orbital": {"eV": 0.35, "percent_on_the_guest": 0}, "lowest_empty_orbital": {"eV": 2.51, "percent_on_the_guest": 0}}, "-1": {"nearest_atoms_Å": {"O": [2.19, 2.23, 2.32, 2.33, 2.35, 2.54]}, "guest_off_its_site_Å": 0.07, "largest_move_of_a_host_atom_Å": 0.26, "percent_of_the_trapped_carrier_on_the_guest": 0}, "-2": {"nearest_atoms_Å": {"O": [2.22, 2.22, 2.33, 2.34, 2.37, 2.39]}, "guest_off_its_site_Å": 0.02, "largest_move_of_a_host_atom_Å": 0.16, "the_cell's_moment_μB": 0, "highest_filled_orbital": {"eV": 0.28, "percent_on_the_guest": 0}, "lowest_empty_orbital": {"eV": 2.74, "percent_on_the_guest": 0}}}}, "HSE06": {"moments_and_shares": "Hirshfeld's and Voronoi's, in our DFT code", "nearest_atoms_of_the_replaced_atom_Å": {"O": [2.14, 2.14, 2.2, 2.21, 2.22, 2.23]}, "by_charge": {"+2": {"nearest_atoms_Å": {"O": [2.17, 2.18, 2.22, 2.28, 2.3, 2.34]}, "guest_off_its_site_Å": 0.32, "largest_move_of_a_host_atom_Å": 0.9, "the_cell's_moment_μB": 2, "moment_on_the_guest_μB": 0.01, "highest_filled_orbital": {"eV": 0.01, "percent_on_the_guest": 0}, "lowest_empty_orbital": {"eV": 1.45, "percent_on_the_guest": 1}}, "+1": {"nearest_atoms_Å": {"O": [2.19, 2.19, 2.28, 2.28, 2.3, 2.3]}, "guest_off_its_site_Å": 0.34, "largest_move_of_a_host_atom_Å": 0.89, "the_cell's_moment_μB": 1, "moment_on_the_guest_μB": 0.01, "highest_filled_orbital": {"eV": 0.11, "percent_on_the_guest": 0}, "lowest_empty_orbital": {"eV": 2.46, "percent_on_the_guest": 2}}, "0": {"nearest_atoms_Å": {"O": [2.23, 2.23, 2.25, 2.25, 2.33, 2.33]}, "guest_off_its_site_Å": 0.21, "largest_move_of_a_host_atom_Å": 0.82, "the_cell's_moment_μB": 0, "highest_filled_orbital": {"eV": 0.33, "percent_on_the_guest": 1}, "lowest_empty_orbital": {"eV": 3.49, "percent_on_the_guest": 0}}, "-2": {"nearest_atoms_Å": {"O": [2.25, 2.25, 2.36, 2.36, 2.39, 2.4]}, "guest_off_its_site_Å": 0.0, "largest_move_of_a_host_atom_Å": 0.17, "the_cell's_moment_μB": 0, "highest_filled_orbital": {"eV": 0.22, "percent_on_the_guest": 1}, "lowest_empty_orbital": {"eV": 3.7, "percent_on_the_guest": 0}}}}, "DD-RSH-CAM": {"moments_and_shares": "Hirshfeld's and Voronoi's, in our DFT code", "nearest_atoms_of_the_replaced_atom_Å": {"O": [2.14, 2.14, 2.21, 2.21, 2.22, 2.22]}, "by_charge": {"+4": {"is_settled": false, "nearest_atoms_Å": {"O": [2.1, 2.1, 2.27, 2.28, 2.39, 2.39]}, "guest_off_its_site_Å": 0.78, "largest_move_of_a_host_atom_Å": 0.9, "the_cell's_moment_μB": 4, "moment_on_the_guest_μB": 0.01, "highest_filled_orbital": {"eV": -0.12, "percent_on_the_guest": 0}, "lowest_empty_orbital": {"eV": 3.08, "percent_on_the_guest": 0}}, "+2": {"is_settled": false, "nearest_atoms_Å": {"O": [2.17, 2.17, 2.2, 2.31, 2.31, 2.43]}, "guest_off_its_site_Å": 0.37, "largest_move_of_a_host_atom_Å": 0.92, "the_cell's_moment_μB": 2, "moment_on_the_guest_μB": 0.01, "highest_filled_orbital": {"eV": 0.02, "percent_on_the_guest": 0}, "lowest_empty_orbital": {"eV": 3.64, "percent_on_the_guest": 2}}, "+1": {"is_settled": false, "nearest_atoms_Å": {"O": [2.18, 2.18, 2.3, 2.3, 2.32, 2.32]}, "guest_off_its_site_Å": 0.36, "largest_move_of_a_host_atom_Å": 0.91, "the_cell's_moment_μB": 1, "moment_on_the_guest_μB": 0.01, "highest_filled_orbital": {"eV": 0.12, "percent_on_the_guest": 0}, "lowest_empty_orbital": {"eV": 4.42, "percent_on_the_guest": 2}}, "0": {"is_settled": false, "nearest_atoms_Å": {"O": [2.23, 2.23, 2.26, 2.26, 2.36, 2.36]}, "guest_off_its_site_Å": 0.19, "largest_move_of_a_host_atom_Å": 0.84, "the_cell's_moment_μB": 0, "highest_filled_orbital": {"eV": 0.26, "percent_on_the_guest": 1}, "lowest_empty_orbital": {"eV": 4.61, "percent_on_the_guest": 0}}, "-2": {"is_settled": false, "nearest_atoms_Å": {"O": [2.27, 2.27, 2.41, 2.41, 2.41, 2.41]}, "guest_off_its_site_Å": 0.02, "largest_move_of_a_host_atom_Å": 0.2, "the_cell's_moment_μB": 0, "highest_filled_orbital": {"eV": 0.21, "percent_on_the_guest": 0}, "lowest_empty_orbital": {"eV": 4.8, "percent_on_the_guest": 0}}}}}, "structure": {"host": {"relaxed_in": "r²SCAN", "relaxed_by": "our DFT code", "cell": {"a": 10.157}, "sites": [["In", "8a", 0, 0, 0], ["In", "24d", 0.2839, 0, 0.25], ["O", "48e", 0.0954, 0.1401, 0.6322]], "starting_structure": "a measured one from the Crystallography Open Database"}, "defect_in_r²SCAN": {"supercell_vectors_Å": [[0.0, 0.0, -10.157], [0.0, 10.157, 0.0], [10.157, 0.0, 0.0]], "the_16_nearest_atoms_from_the_guest_by_charge_Å": {"0": [["O", -2.07, -0.51, -0.56], ["O", -2.07, 0.51, 0.57], ["O", 0.99, -1.52, -1.29], ["O", 0.99, 1.52, 1.29], ["O", 0.61, 1.41, -1.67], ["O", 0.61, -1.41, 1.67], ["In", 1.94, -0.01, -2.52], ["In", 1.94, 0.0, 2.52], ["In", 1.92, 2.52, -0.34], ["In", 1.92, -2.52, 0.34], ["In", -0.47, 2.23, 2.58], ["In", -0.47, -2.24, -2.58], ["O", 3.3, 0.96, -1.11], ["O", 3.3, -0.96, 1.11], ["In", -0.54, 2.88, -2.56], ["In", -0.54, -2.89, 2.56]], "-1": [["O", -1.59, 0.98, 1.13], ["O", -1.5, -1.09, -1.23], ["O", 0.88, 1.32, -1.69], ["O", 0.88, -1.46, 1.58], ["O", 1.33, 1.48, 1.25], ["O", 1.36, -1.67, -1.35], ["In", -0.32, 2.12, 2.46], ["In", 2.2, -0.03, 2.47], ["In", 2.19, 2.46, -0.37], ["In", 2.2, 0.01, -2.63], ["In", 2.23, -2.61, 0.41], ["In", -0.39, -2.27, -2.63], ["In", -2.86, -0.03, 2.48], ["In", -2.85, 2.48, 0.32], ["In", -2.83, -0.05, -2.55], ["In", -0.31, 2.82, -2.57]], "-2": [["O", -1.61, -1.01, -1.16], ["O", -1.61, 1.01, 1.16], ["O", 0.84, -1.41, 1.66], ["O", 0.84, 1.41, -1.66], ["O", 1.3, -1.52, -1.28], ["O", 1.3, 1.53, 1.29], ["In", 2.16, 0.01, 2.51], ["In", 2.16, -0.01, -2.51], ["In", -0.35, -2.16, -2.49], ["In", -0.35, 2.16, 2.49], ["In", 2.15, -2.51, 0.34], ["In", 2.15, 2.51, -0.34], ["In", -2.88, 0.01, 2.51], ["In", -2.88, -0.01, -2.51], ["In", -2.87, -2.51, -0.36], ["In", -2.87, 2.51, 0.36]]}}}, "notes": {"on all the methods": ["Charges from +4 to −2 were calculated, in a supercell of 80 atoms whose images lie 10.2 Å apart. There, at one mean-value k-point, away from Γ, VASP relaxed 123 defect structures with PBEsol, and then, with r²SCAN, the best at each charge that the defect held. A relaxation stops, often at its first step in the second functional, once it is predicted to gain under 4 meV more in the first or 8 meV in the second (16 after its first step), and that gain is counted. One that runs out of steps may have up to 50 meV left. The size correction (after Kumagai and Oba) uses a static permittivity of 10.5. Of the structures in PBEsol, 40 began from random distortions on the reported site, at charges of +2, +1, 0 and −2, and three of these came to no usable end. Where PBEsol left other forms near the best there, the lowest few were relaxed in r²SCAN too. That stage found no clearly lower state that is counted. Each of two sites of In had its own search through the charges. The numbers here are for the site In2, on which the defect costs least in r²SCAN, to within 0.05 eV, at a charge of 0.", "The levels on the other site are only for information, and are from r²SCAN's energies in the first supercell, counted from HSE06's valence-band top. On In1 it costs 0.20 eV more in mid-gap, and has (+1/−1) unsettled at 0.94 eV; (−1/−2) at 1.51 eV.", "This Na has no valence electron left to give once the defect's charge is −2, so at 0 the further holes are on the host's atoms.", "Only the nearest neighbours are listed, so longer bonds may be left out.", "An element's sites are numbered in the order in which the structure lists them.", "Every value leaves out spin–orbit coupling, which in r²SCAN hardly changes the host's gap.", "The host was relaxed with its symmetry kept. On a coarser k-mesh that both codes took, VASP's gap with the supercell's PAW files differs from our DFT code's in HSE06 by +0.003 eV (+0.1%), and in DD-RSH-CAM by −0.003 eV (−0.1%).", "DD-RSH-CAM's share of exact exchange comes from the electronic permittivity in r²SCAN, and wasn't made self-consistent. Fitted to the screening in the random-phase approximation on r²SCAN's bands, its inverse range is 1.40 Å⁻¹.", "The search can still miss a lower structure. In 91 settled defects of a random sample, twelve further random starting structures at each charge that they held lowered the least energy at some Fermi level by over 0.1 eV in 11, in r²SCAN's first supercell. The median of those falls was 0.4 eV (17% of the gap), and the largest 1.9 eV. Counting unstable charges too, 27 of 424 states fell by over 0.1 eV. This record's values include no such further random structures.", "To scale any error here, 0.1 eV is 3.8% of this crystal's gap in HSE06. The tests and other runs of ours that the methods' notes cite mostly used earlier builds of the programs."], "on r²SCAN": ["Aligned by the mean electrostatic potential, HSE06's valence-band top lies 0.75 eV below r²SCAN's, and its conduction-band bottom 0.19 eV above r²SCAN's, whose gap is 1.66 eV with the supercell's settings. Unless it is said below, a deep level stays put while those edges move, so its depth changes by that edge's shift.", "With r²SCAN, VASP also relaxed the states that are stable or nearly so in a larger supercell, of 160 atoms whose images lie 14.4 Å apart, and corrected them likewise. That changed their energies by −0.02 eV at 0, +0.07 eV at −1 with the hole trapped and −0.01 eV at −2. The results include those changes, while the structures and the relaxation that follows a capture are the first cell's. Any other charge takes the change of the nearest one that was repeated without a trapped carrier. Counting from the valence-band top, the first cell alone gave (0/−1) at 1.41 eV; (−1/−2) at 1.60 eV.", "At the level (−1/−2) the hole is localised on a single O (one with 3 In and 1 Na neighbours). Its energy is taken from the orbital that it empties, in the distorted cell with that orbital filled, since r²SCAN would spread it out, and moves with the valence-band top from r²SCAN to HSE06. It isn't clear whether one of its orbitals shifts with a band edge from r²SCAN to HSE06, which leaves its donor level (between 1.51 and 2.60 eV below the conduction-band bottom) unsettled.", "At a charge of −2, it has 6 O at 2.22 to 2.39 Å, where In had 6 O at 2.14 to 2.23 Å. At a charge of 0, it has 6 O at 2.21 to 2.27 Å, where In had 6 O at 2.14 to 2.23 Å, and 2 O atoms have moved 0.8 Å off their sites, and two O have formed a bond of 1.52 Å. At a charge of −1 the defect has the localised hole. 75% of its orbital is on one O, with 9% on another O nearby. The first O's 3 bonds to In, of 2.08 to 2.13 Å, lengthen by between 0.08 and 0.15 Å, and its bond to Na, of 2.37 Å, lengthens by 0.17 Å.", "At a charge of −1 the defect can capture an electron from the conduction-band bottom, which frees 1.08 eV. The atoms then move, by 2.6 amu^½ Å in mass-weighted distance, and give 0.96 eV to phonons, so the emission peaks at 0.13 eV. Of that relaxation, 0.29 eV is the correction for the cell's size, mostly for the ions' polarisation beyond it. The motion and its forces are only those within the cell. By the forces that set off that motion, the phonons' mean energy is 46 meV, and so the Huang–Rhys factor is 21. That makes the band 0.50 eV wide at half its height in the cold, and 0.59 eV at 300 K. The two states' parabolas cross 0.00 eV up, which is the classical barrier to capture without light. Any error in HSE06's gap passes into these energies. Stiff modes rule the phonons' mean energy, so the Huang–Rhys factor is a lower bound. By these energies so much of what the capture frees goes to phonons that it would hardly give light, so its peak and width are only for information. In our tests of an earlier version of this method in GaN, emission peaks were 0.15 to 0.9 eV too low, or 4 to 26% of its gap.", "At a charge of +1, r²SCAN's own state would be stable. It is left out, since this method can't put a further hole's energy on the same footing as the trapped first one's, so the defect may well turn positive.", "These further numbers aren't settled. A state at a charge of +1 isn't counted, since this method can't put a further, loosely held hole on the same footing as the trapped first one. If it is counted, then by r²SCAN's own states, at +4, +2, +1, 0, −1 and −2, without the trapped one, (+1/0) lies 1.09 eV above the valence-band top.", "By this method a hole also traps itself in the perfect crystal, by 0.34 eV, so no more than the rest of its depth binds it to the defect.", "O₂ is taken as no richer than at 1000 K and 1 bar, and all else is at 0 K.", "The charge −1 is stable by only 0.01 eV, which is within this method's error, so it may not be stable at all. HSE06 often makes so wide a gap too narrow, by a few tenths of an eV or, in the widest, by over 2 eV, so levels may lie further from one edge or both than is given, and one just inside the true gap may be missed. The edges' error also passes into the formation energies of charged states, and of those with a shallow or localised carrier.", "The chemical potentials rest on energies at 0 K in r²SCAN, by our DFT code, of the elements, the host and any competing phases, each relaxed within its symmetry and searched for lower magnetic states in small cells. Those phases were picked from lists of known and predicted crystals by earlier calculations and learned potentials' estimates, so one may have been missed. Unmeasured cells that seem to be only the host with a little of the guest weren't counted.", "Between the charges 0 and −2 this Na's Bader charge changes by only 0.01 e, so the carriers that make that difference probably lie mostly on the host's atoms."], "on HSE06": ["Our DFT code then relaxed the perfect cell and eight of the defect's structures in HSE06, on the same lattice. The perfect cell's atoms hardly moved. The valence-band top and the gap of 2.61 eV are HSE06's by our DFT code for the crystal's own cell, whose atoms were relaxed likewise, but on a k-mesh and with its symmetry kept. That hardly changed the gap.", "At each structure's end our DFT code searched for a lower electronic state, with the net spin free. The atoms were held in that search, so it can miss a state that is lower only once they have moved. For the states that count it found none more than 0.03 eV lower.", "At a charge of +4 the defect was also relaxed from the structure and spin that it has in DD-RSH-CAM, which gave the state that counts, whose gain on relaxing is from there.", "With r²SCAN, VASP also relaxed the states that are stable or nearly so in a larger supercell, of 160 atoms whose images lie 14.4 Å apart, and corrected them likewise. That changed their energies by −0.02 eV at 0, +0.07 eV at −1 and −0.01 eV at −2. HSE06 wasn't run in that cell, and its energies at those charges are given the same changes. Any other charge takes the change of the nearest one that was repeated without a trapped carrier. Where its own hole is spread and not trapped, that state takes the change of the one without it.", "As the Fermi level rises through the gap, the defect's charge goes from +2 to +1, then 0, then −2. (+2/+1) lies 0.15 eV above the valence-band top and 2.46 eV below the conduction-band bottom. (+1/0) lies 1.24 eV above the valence-band top and 1.36 eV below the conduction-band bottom. (0/−2) lies 1.56 eV above the valence-band top and 1.04 eV below the conduction-band bottom. It takes more than one electron at once (negative U), and there the charge −1 lies 0.36 eV higher.", "Counting from the valence-band top, the study from r²SCAN's energies, in the same gap, has (0/−1) at 1.51 eV; (−1/−2) at 1.52 eV. That study's energy at a charge of −1 isn't plain r²SCAN's, whose self-interaction tends to spread a carrier. The trapped hole's energy is taken from its orbital, as calculated in the same structure without that carrier.", "At a charge of −2, it has 6 O at 2.25 to 2.40 Å, where In had 6 O at 2.14 to 2.23 Å. At a charge of 0, it has 6 O at 2.23 to 2.33 Å, where In had 6 O at 2.14 to 2.23 Å, and 2 O atoms have moved 0.8 Å off their sites, and two O have formed a bond of 1.49 Å. At a charge of +1, with one unpaired electron and 90% of the atoms' spin on two O, it has 6 O at 2.19 to 2.30 Å, where In had 6 O at 2.14 to 2.23 Å, and lies 0.3 Å off the site, and 2 O atoms have moved 0.9 Å off their sites, and two O have formed a bond of 1.31 Å. At a charge of +2, with two unpaired electrons and 81% of the atoms' spin on three O, it has 6 O at 2.17 to 2.34 Å, where In had 6 O at 2.14 to 2.23 Å, and lies 0.3 Å off the site, and 2 O atoms have moved 0.9 Å off their sites, and two O have formed a bond of 1.31 Å.", "The defect's own relaxation in HSE06 gained 0.09 eV at +4, 0.34 eV at +2, 0.20 eV at +1, 0.07 eV at 0, 0.03 eV at −1 and 0.03 eV at −2. With self-interaction taken out, the study in r²SCAN traps a hole 1.52 eV from the valence-band top, at a charge of −1. Methods can differ by half an eV or more on such a carrier, even on one structure.", "At a charge of +1 the defect can capture an electron from the conduction-band bottom, which frees 1.36 eV. The atoms then move, by 3.1 amu^½ Å in mass-weighted distance, and give 1.44 eV to phonons, which is more than that, so it gives off no light. Of that relaxation, 0.28 eV is the correction for the cell's size, mostly for the ions' polarisation beyond it. The motion and its forces are only those within the cell. By the forces that set off that motion, the phonons' mean energy is 98 meV, and so the Huang–Rhys factor is 15. The two states' parabolas cross 0.00 eV up, which is the classical barrier to capture without light. Any error in HSE06's gap passes into these energies. Stiff modes rule the phonons' mean energy, so the Huang–Rhys factor is a lower bound. This hybrid's light, as it's calculated here, wasn't checked against measurement.", "That near the valence-band top, and at so high a charge, (+2/+1) may not lie in the gap at all, given the error of the correction for the cell's size.", "HSE06 often makes so wide a gap too narrow, by a few tenths of an eV or, in the widest, by over 2 eV, so levels may lie further from one edge or both than is given, and one just inside the true gap may be missed.", "The search can miss holes that are trapped on separate anions, and the hybrid was given a further start for them only where its notes say so, on one choice of atoms. So a state with several holes may lie lower than any here, by some tenths of an eV or more, which would move or add levels on the valence band's side."], "on DD-RSH-CAM": ["Our DFT code then relaxed the perfect cell and seven of the defect's structures in DD-RSH-CAM, on the same lattice. The perfect cell's atoms moved by up to 0.01 Å, which gained 0.03 eV, and the defect's structures were given the same moves beforehand. The valence-band top and the gap of 3.68 eV are DD-RSH-CAM's by our DFT code for the crystal's own cell, whose atoms were relaxed likewise, but on a k-mesh and with its symmetry kept. That hardly changed the gap. DD-RSH-CAM's share of exact exchange falls from 100% at short range to 23% at long range, which is the inverse of the crystal's electronic permittivity, and is half way between at 0.3 Å.", "At each structure's end our DFT code searched for a lower electronic state, with the net spin free. The atoms were held in that search, so it can miss a state that is lower only once they have moved. At a charge of +4 the state that counts is that search's, with four unpaired electrons, and lies 3.54 eV below the state with no net spin from which the search began, which is part of its gain on relaxing.", "With r²SCAN, VASP also relaxed the states that are stable or nearly so in a larger supercell, of 160 atoms whose images lie 14.4 Å apart, and corrected them likewise. That changed their energies by −0.02 eV at 0, +0.07 eV at −1 and −0.01 eV at −2. DD-RSH-CAM wasn't run in that cell, and its energies at those charges are given the same changes. Any other charge takes the change of the nearest one that was repeated without a trapped carrier. Where its own hole is spread and not trapped, that state takes the change of the one without it.", "As the Fermi level rises through the gap, the defect's charge seems to go from +4 to +2, then +1, then 0, then −2. (+4/+2) isn't settled: at a charge of +3, a further electron may well be held like the one before it, but this method can't show by how much. Whatever that state's energy, the charges +4 and +2 cross 0.62 eV above the valence-band top and 3.05 eV below the conduction-band bottom. The charge of +2 may not be stable at all, since the state at a charge of +3 may lie lower. (+2/+1) lies 1.23 eV above the valence-band top and 2.45 eV below the conduction-band bottom. (+1/0) lies 2.24 eV above the valence-band top and 1.43 eV below the conduction-band bottom. (0/−2) lies 2.39 eV above the valence-band top and 1.29 eV below the conduction-band bottom. It takes more than one electron at once, but there the charge −1 lies 0.08 eV higher, so near that a negative U isn't shown.", "Counting from the valence-band top, the study from r²SCAN's energies, in HSE06's gap of 2.6 eV, has (0/−1) at 1.51 eV; (−1/−2) at 1.52 eV. That puts (0/−1) 1.09 eV and (−1/−2) 1.08 eV below HSE06's conduction-band bottom. That study's energy at a charge of −1 isn't plain r²SCAN's, whose self-interaction tends to spread a carrier. The trapped hole's energy is taken from its orbital, as calculated in the same structure without that carrier.", "At a charge of −2, it has 6 O at 2.27 to 2.41 Å, where In had 6 O at 2.14 to 2.22 Å. At a charge of 0, it has 6 O at 2.23 to 2.36 Å, where In had 6 O at 2.14 to 2.22 Å, and 2 O atoms have moved 0.8 Å off their sites, and two O have formed a bond of 1.48 Å. At a charge of +1, with one unpaired electron and 94% of the atoms' spin on two O, it has 6 O at 2.18 to 2.32 Å, where In had 6 O at 2.14 to 2.22 Å, and lies 0.4 Å off the site, and 2 O atoms have moved 0.9 Å off their sites, and two O have formed a bond of 1.29 Å. At a charge of +2, with two unpaired electrons and 91% of the atoms' spin on three O, it has 6 O at 2.17 to 2.43 Å, where In had 6 O at 2.14 to 2.22 Å, and lies 0.4 Å off the site, and 2 O atoms have moved 0.9 Å off their sites, and two O have formed a bond of 1.28 Å. At a charge of +4, with four unpaired electrons and 91% of the atoms' spin on four O, it has 6 O at 2.10 to 2.39 Å, where In had 6 O at 2.14 to 2.22 Å, and lies 0.8 Å off the site, and 2 O atoms have moved 0.9 Å off their sites, and two O have formed a bond of 1.17 Å.", "The defect's own relaxation in DD-RSH-CAM gained 5.21 eV at +4, 0.94 eV at +2, 0.39 eV at +1, 0.15 eV at 0, 0.10 eV at −1 and 0.08 eV at −2. With self-interaction taken out, the study in r²SCAN traps a hole 1.52 eV from the valence-band top, at a charge of −1. Methods can differ by half an eV or more on such a carrier, even on one structure.", "At a charge of 0 the defect can capture a hole from the valence-band top, which frees 2.24 eV. The atoms then move, by 3.2 amu^½ Å in mass-weighted distance, and give 1.71 eV to phonons, so the emission peaks at 0.54 eV. Of that relaxation, 0.29 eV is the correction for the cell's size, mostly for the ions' polarisation beyond it. The motion and its forces are only those within the cell. By the forces that set off that motion, the phonons' mean energy is 80 meV, and so the Huang–Rhys factor is 21. That makes the band 0.87 eV wide at half its height in the cold, and 0.91 eV at 300 K. The two states' parabolas cross 0.04 eV up, which is the classical barrier to capture without light. Any error in DD-RSH-CAM's gap passes into these energies. Stiff modes rule the phonons' mean energy, so the Huang–Rhys factor is a lower bound. By these energies so much of what the capture frees goes to phonons that it would hardly give light, so its peak and width are only for information. This hybrid's light, as it's calculated here, wasn't checked against measurement.", "In our tests on oxides of Zn, Cd or main-group metals, DD-RSH-CAM's gap was usually wider than the measured one, in nine of them by 0.7 eV on average. So this gap may be too wide, and levels may lie nearer one edge or both than is given.", "The search can miss holes that are trapped on separate anions, and the hybrid was given a further start for them only where its notes say so, on one choice of atoms. So a state with several holes may lie lower than any here, by some tenths of an eV or more, which would move or add levels on the valence band's side."]}, "run_times": ["HSE06 single point, with a search for lower states, in our DFT code, 2 runs (80 atoms): 11 to 14 s each on one H100.", "HSE06 relaxation, with a search for lower states, in our DFT code, 5 runs (80 atoms): 13 to 77 s each on one H200.", "HSE06 band edges of the host in our DFT code (40 atoms): 54 s on 16 vCPUs (AMD EPYC).", "HSE06 relaxation of the host's own cell in our DFT code (40 atoms): 105 s on 8 vCPUs (AMD EPYC).", "HSE06 band edges of the host in our DFT code (40 atoms): 225 s on 8 vCPUs (Intel Xeon).", "HSE06 relaxation, with a search for lower states, in our DFT code, 3 runs (80 atoms): 18 to 34 s each on one H100.", "DD-RSH-CAM single point, with a search for lower states, in our DFT code, 2 runs (80 atoms): 454 to 2,515 s each on 8 vCPUs (AMD EPYC).", "DD-RSH-CAM relaxation, with a search for lower states, in our DFT code (80 atoms): 398 s on 8 vCPUs (AMD EPYC).", "DD-RSH-CAM band edges of the host in our DFT code (40 atoms): 102 s on 16 vCPUs (AMD EPYC).", "DD-RSH-CAM relaxation of the host's own cell in our DFT code (40 atoms): 226 s on 8 vCPUs (Intel Xeon).", "DD-RSH-CAM band edges of the host in our DFT code (40 atoms): 318 s on 8 vCPUs (AMD EPYC).", "DD-RSH-CAM relaxation, with a search for lower states, in our DFT code, 4 runs (80 atoms): 24 to 151 s each on one H200.", "DD-RSH-CAM relaxation, with a search for lower states, in our DFT code, 3 runs (80 atoms): 32 to 51 s each on one H100.", "HSE06 relaxation, with a search for lower states, in our DFT code (80 atoms): 2,444 s on 8 vCPUs (AMD EPYC).", "HSE06 single point of a reference in our DFT code, 2 runs (1 atoms): 18 to 26 s each on 8 vCPUs (AMD EPYC).", "r²SCAN single point, with a search for lower states, in our DFT code, 4 runs (80 atoms): 42 to 69 s each on 8 vCPUs (AMD EPYC).", "r²SCAN single point of a reference in our DFT code, 2 runs (1 atoms): 4 s each on 8 vCPUs (AMD EPYC)."]}